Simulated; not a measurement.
{"formula": "Sr2ZrSnO6", "space_group": "Fm-3m", "property": "Mössbauer parameters", "of": {"nucleus": "119Sn"}, "method": {"name": "r²SCAN", "program": "dft", "known_error": "In our tests its isomer shifts missed 27 measured ones by 0.12 mm/s on average, and its splittings were typically a quarter off, and too large for tin(II)."}, "notes": ["The parameters are for atoms at rest. Velocities are for the γ ray of 23.87 keV.", "The isomer shift is against CaSnO₃ or SnO₂, from the density at the nucleus by a straight line that is fitted to the measured shifts of 27 sites. How well it ranks similar crystals hasn't been tested.", "The values leave out spin–orbit coupling.", "The remaining notes are on the crystal's structure and ground state.", "The gap in r²SCAN is typically 20 to 30% too narrow, by our tests."], "structure": {"cell": {"a": 8.204}, "sites": [["Sr", "8c", 0.25, 0.25, 0.25], ["Zr", "4a", 0, 0, 0], ["Sn", "4b", 0.5, 0.5, 0.5], ["O", "24e", 0.2518, 0, 0]], "relaxed_in": "r²SCAN", "starting_structure": "a calculated one from the Materials Project"}, "values": {"sites": {"Sn": {"isomer_shift_mm_per_s": -0.01, "quadrupole_splitting_mm_per_s": 0}}}, "ground_state": {"method": "r²SCAN", "program": "dft", "energy_above_hull_meV_per_atom": 33, "magnetic_order": "none"}, "notes_on_the_results": {"notes": ["By Löwdin's projections, Sn's valence shell holds 0.73 s and 1.53 p electrons. These counts move charge from anions to cations, so they compare only between sites with like neighbours, and to about 0.03 electron. In a few test crystals an s electron was worth about +3.6 mm/s of shift, and a p electron −0.4.", "The remaining notes are on the crystal's structure and ground state.", "The crystal lies 33 meV per atom above another structure of this formula, one from Alexandria in space group P2_1/c."]}, "run_times": {"this_property": ["r²SCAN single point with electric field gradients (10 atoms, 7×7×7 k-mesh): 5 s on 4 vCPUs (AMD EPYC).", "r²SCAN single point (10 atoms, 7×7×7 k-mesh): 6 s on 4 vCPUs (AMD EPYC).", "Together these used 44 vCPU-seconds."]}}